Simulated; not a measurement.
{"formula": "AgBiCu2F8", "space_group": "I422", "property": "surface energy and band edges", "of": {"face": "(1 1 2)", "termination": "F, with F at 0.41 Å, F at 0.55 Å, F at 0.96 Å and AgBiCu2 at 1.26 Å beneath it as cut"}, "method": {"name": "r²SCAN on a slab, with HSE06 for the band edges that are marked so", "program": "dft", "known_error": "Magnets with a gap are untested, and on ten faces of other crystals ionisation energies were on average 0.8 eV too low in r²SCAN and 0.4 eV off in HSE06, and up to 1.7 and 1.1 too low."}, "notes": ["The slab was started in the crystal's magnetic order, and no other was tried at the face.", "The band edges are the crystal's own, and leave out the face's states in the gap.", "The moments are sizes, for each element's outermost atoms, however deep those lie. Each is within a sphere whose radius is about 0.4 of its atom's shortest bond, so a change in that bond at the face changes the value by that alone.", "The cut breaks 3.9 Ag–F (2.51 Å), 3.9 Bi–F (2.36 Å) and 3.9 Cu–F (1.89 Å) bonds per nm², for the two new faces together.", "The slab's atoms weren't shaken in DFT, so any distortion that orders the orbitals at the face may have been missed. In our tests with a U on six faces whose ions have a choice of orbitals, shaking lowered two surface energies, by 12 and 23%.", "The slab is bare and stoichiometric. A learned potential (PET-OMat) chose its cut and starting positions, from which r²SCAN relaxed it, with its middle held. A reconstruction may have been missed.", "The remaining notes are on the crystal's structure and ground state.", "With spin–orbit coupling a gap in r²SCAN is usually too narrow, so it needn't be nearer the real one than the gap without.", "r²SCAN can choose the wrong magnetic order, or give one to a crystal that really has none."], "caution": "The crystal's structure or ground state is in some doubt; see the notes after the results.", "structure": {"cell": {"a": 5.546, "c": 10.474}, "sites": [["Ag", "2a", 0, 0, 0], ["Bi", "2b", 0, 0, 0.5], ["Cu", "4d", 0, 0.5, 0.25], ["F", "16k", 0.1623, 0.3146, 0.625]], "relaxed_in": "r²SCAN", "starting_structure": "a calculated one, made by putting other elements into a structure from the Materials Project or the Crystallography Open Database and relaxing it with the learned potential PET-OMat", "slab": {"atoms": 144, "thickness_A": 18.8, "surface_cell": {"a": 7.84, "b": 13.09, "gamma": 90.0}}}, "values": {"surface_energy_J_per_m2": 0.48, "ionisation_energy_eV": 6.89, "electron_affinity_eV": 5.36, "ionisation_energy_hse06_eV": 7.87, "electron_affinity_hse06_eV": 3.95, "gap_at_face_eV": 1.03, "filled_surface_states_above_valence_top_eV": 0.13, "empty_surface_states_below_conduction_bottom_eV": 0.36, "tensile_surface_stress_averaged_over_directions_N_per_m": 1.3, "outer_atoms_move_out_from_slab_middle_A": {"F": -0.09}, "moment_within_spheres_of_topmost_atoms_μB": {"Cu": 0.74}, "their_moment_within_spheres_in_the_crystal_μB": {"Cu": 0.75}}, "ground_state": {"method": "r²SCAN", "program": "dft", "energy_above_hull_meV_per_atom": 1, "magnetic_order": "antiferromagnetic"}, "notes_on_the_results": {"notes": ["Relaxing forms new Cu–F bonds of 2.05 Å in place of severed ones.", "The values leave out spin–orbit coupling, which takes the crystal's gap from 1.52 to 1.31 eV, and can move both band edges.", "The remaining notes are on the crystal's structure and ground state.", "Without a U, the gap in r²SCAN of a compound with moments on an open d shell can be several times too narrow."]}, "run_times": {"this_property": ["The learned potential PET-OMat, first guess at the structure, which DFT may not use (24 atoms): 17 s on 4 vCPUs (AMD EPYC).", "The learned potential PET-OMat, screening and relaxations of candidate slabs, 4 runs: from 2.1 min (at most 96 atoms, 1 face) to 8.8 min (at most 187 atoms, 4 faces) on 16 vCPUs (AMD EPYC), summing to 22 min.", "r²SCAN relaxation in a fixed cell, 5 runs (spin-polarised, cell with vacuum): from 20 s (24 atoms, 9 k-points, 4 steps) to 5.7 min (144 atoms, 6 k-points, 7 steps) on 16 vCPUs (AMD EPYC), summing to 12 min.", "r²SCAN single point, 9 runs (spin-polarised): from 24 s (24 atoms, 126 k-points) to 3.9 min (120 atoms, 8 k-points, cell with vacuum) on 16 vCPUs (AMD EPYC), summing to 17 min.", "r²SCAN single point, 5 runs (24 atoms, spin-polarised): from 33 s (9 k-points, cell with vacuum) to 90 s (48 k-points) on 4 vCPUs (AMD EPYC), summing to 4.7 min.", "r²SCAN single point, 2 runs (120 atoms, 50 k-points, spin-polarised, cell with vacuum): 9.3 to 20 min each on 32 vCPUs.", "r²SCAN single point with band energies, 2 runs (spin-polarised, cell with vacuum): 81 s (48 atoms, 16 k-points, bands at 28 k-points) and 8.6 min (144 atoms, 6 k-points, bands at 14 k-points) on 16 vCPUs (AMD EPYC).", "r²SCAN single point with band energies (24 atoms, 32 k-points, bands at 1 k-point, spin-polarised): 30 s on 4 vCPUs (AMD EPYC).", "HSE06 single point with band energies (24 atoms, 32 k-points, bands at 3 k-points, spin-polarised): 2.4 min on 16 vCPUs (AMD EPYC).", "HSE06 single point, 2 runs (spin-polarised, cell with vacuum): 1.8 min (24 atoms, 9 k-points) and 4.8 min (96 atoms, 2 k-points) on 16 vCPUs (AMD EPYC).", "Together these used 35 vCPU-hours.", "These runs were for 4 cuts of its faces together."]}}